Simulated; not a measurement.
{"material": "VNi₂ on 4H-SiC(0001)", "family": "contacts to silicon carbide", "design": {"semiconductor": "4H-SiC", "face": "(0001)", "contact": "VNi2"}, "name": "VNi₂ on 4H-SiC(0001)", "semiconductor": "4H-SiC", "semiconductor_face": "(0001)", "contact": "VNi2", "contact_structure": "relaxed from COD 1523674", "contact_space_group": "Immm", "spin": "none, so any magnetic order is left out", "terminating_element": null, "segregated_element": null, "method": "Periodic cells of alternating semiconductor and contact, each with two interfaces and its own orientation of the contact, which takes the strain. The learned potential PET-MAD chose each cell's endings and arrangement. Our DFT code then relaxed all but the semiconductor's middle in r²SCAN (PAW, 480 eV). A barrier joins r²SCAN's Fermi level to the bulk's HSE06 band edges through the electrostatic potential in that middle, with spin–orbit coupling in the valence edge. It is the named face's, and the interface energy is the mean of that face's and the opposite one's. The interface energy is against the bulk semiconductor and the strained contact, whose strain energy is the learned potential's, at the chemical potentials given, which are in the middle of any range that is left free, and against the pure element for any added atoms. That with no reservoir has each cell at the potentials that favour it least, of those that the two crystals allow. A relaxation has settled once its forces are under 0.12 eV/Å and the next step promises under 0.03 eV, or once they are under 0.35 eV/Å and two steps have gained under 0.03 eV.", "check_against_measurements": {"summary": "This method failed its comparison with measurements on such contacts. Against 8 published barriers of cleanly laid or reacted contacts on bare 6H-SiC, it was 0.39 eV off (root mean square), and 0.18 eV too high on average. Seven more, on oxygen-covered 3C-SiC, were 0.71 eV too low. Over all 15, the difference between two contacts was 0.51 eV off, which is worse than the 0.41 eV of predicting none, and had the right sign in only 12 of 23 pairs that differ by 0.2 eV or more. Most compounds, and interface energies, are unchecked. The calculated gaps are 0.11 to 0.14 eV under the measured ones in Hara's thesis (Kyoto University). So these values are this method's, and aren't known to be a real contact's.", "properties": {}}, "notes": ["on this polar face the barrier is rough, as the potential's slope in the semiconductor's middle is followed in a straight line to the face", "every interface is clean and at 0 K; the search lets the outer 3 to 4 Å of each crystal mix, which for a reactive metal can take up most or all of the contact, as that may be only 11 Å thick", "the search is short and can miss the lowest arrangement, and the barriers have no image lowering or band bending", "the k-mesh is shifted to leave out the zone's centre, so states at a band's very edge aren't sampled; a negative barrier means that the Fermi level lies in the band, and its size is rough", "VASP supplied the band edges' small steps from the k-mesh to the true extrema, and the spin–orbit shift", "the search could add or remove outer atoms, so the element that meets the contact needn't be the one that usually ends this face"], "caution": "Some of these results are doubtful; see the notes after them.", "electron_barrier_eV": 1.42, "hole_barrier_eV": 1.72, "hse06_band_gap_eV": 3.14, "interface_energy_J_per_m2": 1.43, "interface_energy_with_no_reservoir_J_per_m2": 1.88, "values_are": "means over the cells", "cells_without_a_result": 0, "barrier_standard_error_eV": 0.19, "barrier_standard_error_is": "from the 0.27 eV by which such a contact's cells usually scatter", "chemical_potentials_against_the_elements_eV": {"Si": -0.36, "C": -0.36, "V": -0.34, "Ni": -0.17}, "cells": [{"contact_face": "(010)", "contact_strains_percent": [6.5, 2.1], "area_angstrom2": 41.0, "formula": "C45Ni31Si51V16", "electron_barrier_eV": 1.29, "hole_barrier_eV": 1.85, "interface_energy_J_per_m2": 1.4, "rough_electron_barrier_at_the_opposite_face_eV": 0.95, "k_mesh": [6, 4, 1], "largest_force_eV_per_angstrom": 0.105, "relaxation_settled": true, "thickest_mixed_layer_angstrom": 0.5, "contact_atoms": 47, "contact_atoms_over_3.6_angstrom_from_the_semiconductors": 26, "structure_from_the_learned_potential": {"lattice_angstrom": [[0.0, 5.327, 0.0], [-7.689, -2.664, 0.0], [-0.909, -2.698, 37.91]], "species": ["V", "Ni", "Ni", "V", "Ni", "Ni", "V", "V", "Ni", "Ni", "Ni", "Ni", "Si", "Si", "Si", "Si", "Si", "C", "C", "C", "C", "C", "Si", "Si", "Si", "Si", "Si", "C", "C", "C", "C", "C", "Si", "Si", "Si", "Si", "Si", "C", "C", "C", "C", "C", "Si", "Si", "Si", "Si", "Si", "C", "C", "C", "C", "C", "Si", "Si", "Si", "Si", "Si", "C", "C", "C", "C", "C", "Si", "Si", "Si", "Si", "Si", "C", "C", "C", "C", "C", "Si", "Si", "Si", "Si", "Si", "C", "C", "C", "C", "C", "Si", "Si", "Si", "Si", "Si", "C", "C", "C", "C", "C", "Si", "Si", "Si", "Si", "Si", "C", "C", "C", "C", "C", "Si", "Si", "Si", "Si", "Si", "Ni", "Ni", "V", "V", "Ni", "Si", "Ni", "Ni", "Ni", "Ni", "V", "V", "Ni", "Ni", "Ni", "Ni", "V", "V", "Ni", "Ni", "Ni", "Ni", "V", "V", "Ni", "Ni", "Ni", "Ni", "V", "V", "Ni", "Ni", "Ni", "Ni", "V", "V"], "cartesian_positions_angstrom": [[-6.153, 0.012, -15.544], [-3.609, 0.009, -15.497], [-1.01, 2.672, -15.499], [-6.151, 2.668, -15.476], [-3.624, 2.665, -15.457], [-0.994, 0.001, -15.453], [-2.314, 4.003, -13.872], [-2.306, 1.339, -13.871], [-4.876, -1.289, -13.738], [-7.434, -1.288, -13.739], [-7.441, 1.288, -13.707], [-4.868, 1.291, -13.707], [-6.153, -0.02, -12.355], [-0.641, 0.027, -12.257], [-3.976, 2.692, -12.257], [-1.19, 2.68, -12.218], [-3.424, 0.016, -12.216], [-6.154, -0.021, -10.431], [-0.074, 0.008, -10.421], [-4.542, 2.672, -10.421], [-1.49, 2.665, -10.345], [-3.128, 0.001, -10.343], [-6.153, 1.782, -9.874], [-7.677, -0.898, -9.74], [-4.63, -0.898, -9.74], [-1.568, 4.435, -9.73], [-3.048, 1.771, -9.73], [-6.152, 1.78, -7.945], [-7.681, -0.896, -7.867], [-4.624, -0.896, -7.867], [-1.547, 4.44, -7.859], [-3.068, 1.777, -7.859], [-7.682, 0.89, -7.255], [-4.622, 0.889, -7.256], [-6.152, -1.789, -7.241], [-1.534, 0.887, -7.225], [-3.08, 3.551, -7.224], [-1.537, 0.889, -5.342], [-6.151, -1.784, -5.352], [-7.684, 0.888, -5.36], [-3.076, 3.553, -5.342], [-4.618, 0.889, -5.36], [-7.687, -0.888, -4.723], [-4.616, -0.888, -4.723], [-6.152, 1.773, -4.721], [-1.534, 4.439, -4.721], [-3.079, 1.775, -4.721], [-7.69, -0.888, -2.836], [-4.614, -0.888, -2.836], [-6.152, 1.776, -2.836], [-1.538, 4.44, -2.836], [-3.076, 1.776, -2.836], [-6.152, 0.0, -2.205], [-3.076, 0.0, -2.205], [-4.614, 2.664, -2.205], [0.0, 0.0, -2.205], [-1.538, 2.664, -2.205], [-6.152, 0.0, -0.312], [-3.076, 0.0, -0.312], [-4.614, 2.664, -0.312], [0.0, 0.0, -0.312], [-1.538, 2.664, -0.312], [-7.69, -0.888, 0.312], [-4.614, -0.888, 0.312], [-6.152, 1.776, 0.312], [-1.538, 4.44, 0.312], [-3.076, 1.776, 0.312], [-7.69, -0.888, 2.199], [-4.614, -0.888, 2.199], [-6.152, 1.776, 2.199], [-1.538, 4.44, 2.199], [-3.076, 1.776, 2.199], [-1.538, 0.888, 2.83], [-6.152, -1.776, 2.83], [-7.69, 0.888, 2.83], [-3.076, 3.552, 2.83], [-4.614, 0.888, 2.83], [-1.536, 0.889, 4.73], [-6.153, -1.775, 4.732], [-7.688, 0.888, 4.732], [-3.074, 3.555, 4.731], [-4.614, 0.89, 4.729], [-7.69, -0.888, 5.351], [-4.615, -0.886, 5.346], [-6.151, 1.776, 5.349], [-1.535, 4.441, 5.349], [-3.075, 1.778, 5.343], [-3.076, 1.779, 7.235], [-4.617, -0.886, 7.242], [-6.146, 1.775, 7.249], [-1.532, 4.441, 7.251], [-0.004, 1.775, 7.254], [-4.605, 2.669, 7.861], [-3.078, 0.005, 7.86], [-6.154, -0.002, 7.869], [-1.549, 2.664, 7.865], [-7.678, 2.662, 7.872], [-3.081, 0.006, 9.754], [-4.601, 2.673, 9.758], [-6.161, -0.016, 9.78], [-7.67, 2.656, 9.789], [-1.563, 2.669, 9.786], [-0.035, 1.77, 10.363], [-6.099, 1.748, 10.369], [-1.532, 4.456, 10.38], [-3.104, 1.762, 10.429], [-4.612, -0.881, 10.45], [-4.515, 2.622, 12.161], [-1.891, 2.531, 12.244], [-7.213, 2.742, 12.278], [-6.723, 0.074, 12.368], [-4.37, -0.057, 12.559], [-1.927, -0.08, 12.636], [-0.621, 3.919, 13.984], [-5.792, -1.417, 14.019], [-0.632, 1.351, 14.036], [-5.76, 1.4, 14.049], [-3.235, 1.395, 14.13], [-3.268, 3.866, 14.134], [-1.918, 2.642, 15.751], [-1.944, -0.034, 15.691], [-4.5, 2.645, 15.8], [-4.499, -0.025, 15.7], [-7.041, -0.024, 15.724], [-7.073, 2.642, 15.723], [-5.795, 1.292, 17.409], [-5.797, -1.342, 17.41], [-0.645, 3.978, 17.401], [-0.648, 1.294, 17.401], [-3.207, 1.295, 17.419], [-3.207, 3.987, 17.42], [-1.946, 2.637, 19.074], [-1.938, -0.027, 19.092], [-4.487, 2.637, 19.07], [-4.483, -0.025, 19.083], [-7.068, -0.024, 19.067], [-7.061, 2.638, 19.063], [-5.794, 1.299, 20.74], [-5.794, -1.353, 20.736], [-0.638, 3.958, 20.747], [-0.638, 1.314, 20.744], [-3.219, 1.309, 20.755], [-3.217, 3.967, 20.755]]}, "structure_relaxed_in_r2scan": {"lattice_angstrom": [[0.0, 5.327, 0.0], [-7.689, -2.664, 0.0], [-1.003, -2.758, 37.933]], "species": ["V", "Ni", "Ni", "V", "Ni", "Ni", "V", "V", "Ni", "Ni", "Ni", "Ni", "Si", "Si", "Si", "Si", "Si", "C", "C", "C", "C", "C", "Si", "Si", "Si", "Si", "Si", "C", "C", "C", "C", "C", "Si", "Si", "Si", "Si", "Si", "C", "C", "C", "C", "C", "Si", "Si", "Si", "Si", "Si", "C", "C", "C", "C", "C", "Si", "Si", "Si", "Si", "Si", "C", "C", "C", "C", "C", "Si", "Si", "Si", "Si", "Si", "C", "C", "C", "C", "C", "Si", "Si", "Si", "Si", "Si", "C", "C", "C", "C", "C", "Si", "Si", "Si", "Si", "Si", "C", "C", "C", "C", "C", "Si", "Si", "Si", "Si", "Si", "C", "C", "C", "C", "C", "Si", "Si", "Si", "Si", "Si", "Ni", "Ni", "V", "V", "Ni", "Si", "Ni", "Ni", "Ni", "Ni", "V", "V", "Ni", "Ni", "Ni", "Ni", "V", "V", "Ni", "Ni", "Ni", "Ni", "V", "V", "Ni", "Ni", "Ni", "Ni", "V", "V", "Ni", "Ni", "Ni", "Ni", "V", "V"], "cartesian_positions_angstrom": [[-6.154, 0.018, -15.528], [-3.612, 0.022, -15.492], [-1.008, 2.679, -15.488], [-6.153, 2.676, -15.441], [-3.641, 2.681, -15.44], [-0.979, 0.008, -15.441], [-2.306, 4.018, -13.878], [-2.312, 1.354, -13.877], [-4.852, -1.25, -13.718], [-7.452, -1.256, -13.721], [-7.452, 1.274, -13.696], [-4.856, 1.276, -13.699], [-6.154, -0.016, -12.35], [-0.611, 0.026, -12.264], [-4.005, 2.693, -12.265], [-1.24, 2.686, -12.203], [-3.376, 0.02, -12.202], [-6.153, -0.021, -10.432], [-0.074, 0.008, -10.423], [-4.542, 2.672, -10.423], [-1.491, 2.667, -10.334], [-3.126, 0.003, -10.333], [-6.153, 1.78, -9.877], [-7.676, -0.898, -9.745], [-4.631, -0.898, -9.745], [-1.564, 4.437, -9.728], [-3.052, 1.773, -9.728], [-6.152, 1.782, -7.939], [-7.679, -0.895, -7.864], [-4.626, -0.896, -7.864], [-1.548, 4.442, -7.854], [-3.068, 1.778, -7.854], [-7.682, 0.89, -7.258], [-4.623, 0.89, -7.258], [-6.153, -1.788, -7.242], [-1.533, 0.889, -7.227], [-3.082, 3.553, -7.227], [-1.537, 0.89, -5.34], [-6.152, -1.783, -5.349], [-7.685, 0.889, -5.358], [-3.077, 3.553, -5.34], [-4.619, 0.889, -5.358], [-7.687, -0.888, -4.724], [-4.617, -0.888, -4.724], [-6.152, 1.774, -4.722], [-1.535, 4.439, -4.723], [-3.079, 1.776, -4.723], [-7.69, -0.888, -2.836], [-4.614, -0.888, -2.836], [-6.152, 1.776, -2.836], [-1.538, 4.44, -2.836], [-3.076, 1.776, -2.836], [-6.152, 0.0, -2.205], [-3.076, 0.0, -2.205], [-4.614, 2.664, -2.205], [0.0, 0.0, -2.205], [-1.538, 2.664, -2.205], [-6.152, 0.0, -0.312], [-3.076, 0.0, -0.312], [-4.614, 2.664, -0.312], [0.0, 0.0, -0.312], [-1.538, 2.664, -0.312], [-7.69, -0.888, 0.312], [-4.614, -0.888, 0.312], [-6.152, 1.776, 0.312], [-1.538, 4.44, 0.312], [-3.076, 1.776, 0.312], [-7.69, -0.888, 2.199], [-4.614, -0.888, 2.199], [-6.152, 1.776, 2.199], [-1.538, 4.44, 2.199], [-3.076, 1.776, 2.199], [-1.538, 0.888, 2.83], [-6.152, -1.776, 2.83], [-7.69, 0.888, 2.83], [-3.076, 3.552, 2.83], [-4.614, 0.888, 2.83], [-1.521, 0.892, 4.721], [-6.135, -1.766, 4.719], [-7.673, 0.892, 4.726], [-3.053, 3.558, 4.721], [-4.597, 0.897, 4.719], [-7.674, -0.885, 5.35], [-4.588, -0.88, 5.338], [-6.134, 1.788, 5.343], [-1.514, 4.448, 5.356], [-3.056, 1.782, 5.345], [-3.041, 1.788, 7.227], [-4.569, -0.876, 7.214], [-6.117, 1.796, 7.226], [-1.495, 4.458, 7.254], [0.03, 1.782, 7.243], [-4.573, 2.68, 7.854], [-3.042, 0.02, 7.874], [-6.104, 0.014, 7.828], [-1.511, 2.678, 7.867], [-7.637, 2.676, 7.895], [-3.037, 0.036, 9.77], [-4.558, 2.689, 9.734], [-6.078, 0.009, 9.68], [-7.616, 2.692, 9.825], [-1.5, 2.702, 9.77], [0.071, 1.848, 10.369], [-6.033, 1.721, 10.418], [-1.492, 4.482, 10.382], [-3.058, 1.814, 10.448], [-4.587, -0.87, 10.437], [-4.62, 2.597, 12.264], [-2.035, 2.349, 12.437], [-7.339, 2.666, 12.218], [-7.041, -0.02, 12.683], [-4.564, -0.125, 12.59], [-2.041, -0.144, 12.672], [-0.776, 3.898, 14.099], [-5.906, -1.5, 14.105], [-0.74, 1.218, 14.163], [-5.875, 1.358, 14.101], [-3.362, 1.3, 14.21], [-3.403, 3.838, 14.191], [-2.046, 2.589, 15.801], [-2.069, -0.092, 15.81], [-4.604, 2.584, 15.871], [-4.649, -0.078, 15.777], [-7.151, -0.082, 15.815], [-7.159, 2.58, 15.839], [-5.893, 1.246, 17.499], [-5.894, -1.405, 17.5], [-0.752, 3.914, 17.476], [-0.755, 1.252, 17.467], [-3.323, 1.242, 17.485], [-3.319, 3.918, 17.487], [-2.046, 2.582, 19.139], [-2.039, -0.078, 19.148], [-4.586, 2.585, 19.149], [-4.578, -0.077, 19.142], [-7.171, -0.078, 19.132], [-7.165, 2.584, 19.133], [-5.893, 1.246, 20.786], [-5.892, -1.397, 20.783], [-0.737, 3.905, 20.788], [-0.735, 1.261, 20.787], [-3.313, 1.256, 20.806], [-3.311, 3.919, 20.804]]}}, {"contact_face": "(013)", "contact_strains_percent": [6.5, -5.4], "area_angstrom2": 65.5, "formula": "C64Ni57Si72V26", "electron_barrier_eV": 1.55, "hole_barrier_eV": 1.59, "interface_energy_J_per_m2": 1.46, "rough_electron_barrier_at_the_opposite_face_eV": 1.64, "k_mesh": [6, 2, 1], "largest_force_eV_per_angstrom": 0.112, "relaxation_settled": true, "thickest_mixed_layer_angstrom": 1.9, "contact_atoms": 83, "contact_atoms_over_3.6_angstrom_from_the_semiconductors": 55, "structure_from_the_learned_potential": {"lattice_angstrom": [[0.0, 5.327, 0.0], [-12.303, 0.0, 0.0], [5.619, 2.085, 36.204]], "species": ["V", "V", "Ni", "Ni", "Ni", "Ni", "Ni", "Ni", "V", "Ni", "Ni", "V", "Ni", "Si", "V", "V", "V", "Ni", "Ni", "Ni", "Ni", "Ni", "Ni", "Si", "Si", "Si", "Si", "Si", "Ni", "Si", "Si", "C", "C", "C", "C", "C", "C", "C", "C", "Si", "Si", "Si", "Si", "Si", "Si", "Si", "Si", "C", "C", "C", "C", "C", "C", "C", "C", "Si", "Si", "Si", "Si", "Si", "Si", "Si", "Si", "C", "C", "C", "C", "C", "C", "C", "C", "Si", "Si", "Si", "Si", "Si", "Si", "Si", "Si", "C", "C", "C", "C", "C", "C", "C", "C", "Si", "Si", "Si", "Si", "Si", "Si", "Si", "Si", "C", "C", "C", "C", "C", "C", "C", "C", "Si", "Si", "Si", "Si", "Si", "Si", "Si", "Si", "C", "C", "C", "C", "C", "C", "C", "C", "Si", "Si", "Si", "Si", "Si", "Si", "Si", "Si", "C", "C", "C", "C", "C", "C", "C", "C", "Si", "Si", "Si", "Si", "Si", "Si", "Si", "Si", "C", "C", "C", "C", "C", "C", "C", "C", "Si", "Si", "Si", "Si", "Si", "Si", "Si", "Si", "Ni", "Ni", "V", "Ni", "Ni", "Ni", "Ni", "Ni", "Ni", "V", "V", "Ni", "V", "V", "Ni", "V", "Ni", "Ni", "V", "Ni", "Ni", "Ni", "Ni", "Ni", "Ni", "Ni", "Ni", "Ni", "V", "V", "V", "V", "Ni", "Ni", "Ni", "Ni", "Ni", "Ni", "Ni", "Ni", "V", "V", "V", "V", "Ni", "Ni", "Ni", "Ni", "Ni", "Ni", "Ni", "Ni", "V", "V", "V", "V", "Ni", "Ni", "Ni", "Ni"], "cartesian_positions_angstrom": [[-7.831, 2.296, -13.701], [-7.854, 4.83, -13.601], [-5.834, 1.005, -13.521], [-9.99, 3.613, -13.553], [-11.956, 5.021, -13.438], [-5.808, 3.587, -13.455], [-12.023, 2.182, -13.38], [-3.689, 2.274, -13.415], [-1.734, 3.709, -13.421], [-9.798, 0.906, -13.43], [-3.811, 4.938, -13.4], [-1.765, 0.952, -13.421], [-7.571, 0.956, -11.73], [-9.339, 2.469, -11.678], [-11.655, 3.581, -11.549], [-5.505, 5.135, -11.5], [-4.928, 2.418, -11.454], [-9.265, 4.656, -11.369], [-10.962, 1.034, -11.309], [-7.171, 3.315, -11.327], [-0.759, 0.137, -11.294], [-1.681, 2.412, -11.267], [-3.145, 0.288, -11.123], [-0.017, 1.904, -9.804], [-1.762, 4.233, -9.812], [-6.437, 1.654, -9.743], [-7.625, 4.763, -9.743], [-10.75, 4.772, -9.696], [-8.966, 1.322, -9.739], [-4.307, 4.196, -9.706], [-3.236, 1.967, -9.705], [-0.008, 1.788, -7.908], [-1.542, 4.415, -7.905], [-7.672, 4.449, -7.87], [-10.767, 4.482, -7.855], [-6.172, 1.763, -7.856], [-4.591, 4.41, -7.848], [-3.089, 1.766, -7.849], [-9.221, 1.775, -7.846], [-9.215, 3.536, -7.291], [-1.537, 0.873, -7.28], [-12.3, 3.564, -7.264], [-6.151, 3.54, -7.254], [-4.632, 0.87, -7.25], [-10.741, 0.93, -7.238], [-7.72, 0.899, -7.212], [-3.064, 3.538, -7.199], [-12.302, 3.553, -5.365], [-1.536, 0.88, -5.374], [-9.226, 3.56, -5.368], [-10.774, 0.898, -5.342], [-6.15, 3.547, -5.356], [-7.687, 0.884, -5.325], [-3.068, 3.545, -5.328], [-4.616, 0.881, -5.354], [-10.76, 4.445, -4.732], [-12.305, 1.777, -4.727], [-7.692, 4.438, -4.725], [-9.228, 1.783, -4.729], [-4.616, 4.434, -4.72], [-6.154, 1.772, -4.721], [-1.531, 4.438, -4.721], [-3.074, 1.764, -4.724], [-10.765, 4.44, -2.836], [-12.303, 1.776, -2.836], [-7.69, 4.44, -2.836], [-9.227, 1.776, -2.836], [-4.614, 4.44, -2.836], [-6.152, 1.776, -2.836], [-1.538, 4.44, -2.836], [-3.076, 1.776, -2.836], [-9.227, 5.327, -2.205], [-10.765, 2.664, -2.205], [-6.152, 5.327, -2.205], [-7.69, 2.664, -2.205], [-3.076, 5.327, -2.205], [-4.614, 2.664, -2.205], [0.0, 0.0, -2.205], [-1.538, 2.664, -2.205], [-9.227, 5.327, -0.312], [-10.765, 2.664, -0.312], [-6.152, 5.327, -0.312], [-7.69, 2.664, -0.312], [-3.076, 5.327, -0.312], [-4.614, 2.664, -0.312], [0.0, 0.0, -0.312], [-1.538, 2.664, -0.312], [-10.765, 4.44, 0.312], [-12.303, 1.776, 0.312], [-7.69, 4.44, 0.312], [-9.227, 1.776, 0.312], [-4.614, 4.44, 0.312], [-6.152, 1.776, 0.312], [-1.538, 4.44, 0.312], [-3.076, 1.776, 0.312], [-10.765, 4.44, 2.199], [-12.303, 1.776, 2.199], [-7.69, 4.44, 2.199], [-9.227, 1.776, 2.199], [-4.614, 4.44, 2.199], [-6.152, 1.776, 2.199], [-1.538, 4.44, 2.199], [-3.076, 1.776, 2.199], [-12.303, 3.552, 2.83], [-1.538, 0.888, 2.83], [-9.227, 3.552, 2.83], [-10.765, 0.888, 2.83], [-6.152, 3.552, 2.83], [-7.69, 0.888, 2.83], [-3.076, 3.552, 2.83], [-4.614, 0.888, 2.83], [-12.302, 3.556, 4.725], [-1.541, 0.886, 4.726], [-9.227, 3.554, 4.723], [-10.765, 0.893, 4.72], [-6.152, 3.556, 4.726], [-7.688, 0.891, 4.721], [-3.076, 3.547, 4.729], [-4.611, 0.886, 4.727], [-10.761, 4.447, 5.347], [-12.307, 1.778, 5.343], [-7.693, 4.446, 5.35], [-9.226, 1.776, 5.346], [-4.611, 4.437, 5.356], [-6.148, 1.779, 5.347], [-1.54, 4.437, 5.356], [-3.076, 1.772, 5.364], [-0.005, 1.779, 7.224], [-6.146, 1.779, 7.229], [-9.226, 1.778, 7.233], [-10.757, 4.453, 7.235], [-7.696, 4.45, 7.241], [-4.612, 4.435, 7.248], [-1.54, 4.434, 7.248], [-3.075, 1.768, 7.265], [-10.77, 2.67, 7.84], [-7.683, 2.669, 7.852], [-12.303, 5.334, 7.856], [-6.151, 5.334, 7.86], [-9.227, 0.014, 7.89], [-1.533, 2.658, 7.889], [-4.617, 2.66, 7.889], [-3.076, 5.314, 7.895], [-10.776, 2.674, 9.707], [-7.681, 2.67, 9.73], [-12.3, 0.009, 9.739], [-6.159, 0.008, 9.744], [-4.62, 2.646, 9.796], [-1.529, 2.643, 9.802], [-3.08, 5.296, 9.813], [-9.231, 0.024, 9.841], [-9.237, 1.838, 10.375], [-7.669, 4.428, 10.409], [-10.793, 4.422, 10.406], [-1.498, 4.437, 10.412], [-4.66, 4.434, 10.427], [-12.275, 1.765, 10.443], [-6.162, 1.764, 10.454], [-3.077, 1.757, 10.487], [-1.069, 3.072, 12.401], [-5.076, 3.048, 12.42], [-9.216, 0.316, 12.47], [-5.096, 0.372, 12.491], [-1.004, 0.344, 12.512], [-11.283, 1.723, 12.556], [-7.148, 1.689, 12.598], [-11.185, 4.321, 12.605], [-7.191, 4.354, 12.628], [-3.065, 4.507, 12.635], [-9.194, 2.986, 12.715], [-3.052, 1.71, 12.694], [-0.451, 1.718, 14.533], [-0.444, 4.357, 14.549], [-4.577, 4.36, 14.543], [-6.581, 3.026, 14.597], [-10.697, 0.376, 14.565], [-4.575, 1.707, 14.564], [-6.597, 0.364, 14.612], [-8.633, 1.665, 14.608], [-2.49, 3.092, 14.566], [-10.69, 3.01, 14.618], [-8.64, 4.373, 14.633], [-2.484, 0.345, 14.615], [-8.08, 3.021, 16.642], [-1.922, 4.36, 16.606], [-8.074, 0.367, 16.662], [-1.934, 1.715, 16.587], [-3.972, 3.038, 16.588], [-10.127, 4.367, 16.643], [-3.977, 0.365, 16.599], [-10.126, 1.693, 16.646], [-12.166, 3.028, 16.604], [-6.014, 4.36, 16.624], [-12.169, 0.377, 16.586], [-6.006, 1.694, 16.632], [-5.482, 3.032, 18.659], [-11.611, 4.366, 18.641], [-5.474, 0.357, 18.686], [-11.609, 1.7, 18.658], [-1.351, 3.029, 18.627], [-7.511, 4.366, 18.683], [-1.354, 0.379, 18.612], [-7.51, 1.69, 18.687], [-9.537, 3.034, 18.69], [-3.41, 4.349, 18.612], [-9.545, 0.367, 18.685], [-3.419, 1.706, 18.595], [-2.85, 3.004, 20.632], [-8.978, 4.386, 20.738], [-2.884, 0.371, 20.598], [-8.999, 1.691, 20.738], [-11.026, 3.038, 20.707], [-4.913, 4.332, 20.696], [-11.024, 0.359, 20.714], [-4.905, 1.722, 20.668], [-6.95, 3.029, 20.707], [-0.777, 4.385, 20.626], [-6.904, 0.364, 20.806], [-0.767, 1.686, 20.683]]}, "structure_relaxed_in_r2scan": {"lattice_angstrom": [[0.0, 5.327, 0.0], [-12.303, 0.0, 0.0], [5.582, 2.102, 36.186]], "species": ["V", "V", "Ni", "Ni", "Ni", "Ni", "Ni", "Ni", "V", "Ni", "Ni", "V", "Ni", "Si", "V", "V", "V", "Ni", "Ni", "Ni", "Ni", "Ni", "Ni", "Si", "Si", "Si", "Si", "Si", "Ni", "Si", "Si", "C", "C", "C", "C", "C", "C", "C", "C", "Si", "Si", "Si", "Si", "Si", "Si", "Si", "Si", "C", "C", "C", "C", "C", "C", "C", "C", "Si", "Si", "Si", "Si", "Si", "Si", "Si", "Si", "C", "C", "C", "C", "C", "C", "C", "C", "Si", "Si", "Si", "Si", "Si", "Si", "Si", "Si", "C", "C", "C", "C", "C", "C", "C", "C", "Si", "Si", "Si", "Si", "Si", "Si", "Si", "Si", "C", "C", "C", "C", "C", "C", "C", "C", "Si", "Si", "Si", "Si", "Si", "Si", "Si", "Si", "C", "C", "C", "C", "C", "C", "C", "C", "Si", "Si", "Si", "Si", "Si", "Si", "Si", "Si", "C", "C", "C", "C", "C", "C", "C", "C", "Si", "Si", "Si", "Si", "Si", "Si", "Si", "Si", "C", "C", "C", "C", "C", "C", "C", "C", "Si", "Si", "Si", "Si", "Si", "Si", "Si", "Si", "Ni", "Ni", "V", "Ni", "Ni", "Ni", "Ni", "Ni", "Ni", "V", "V", "Ni", "V", "V", "Ni", "V", "Ni", "Ni", "V", "Ni", "Ni", "Ni", "Ni", "Ni", "Ni", "Ni", "Ni", "Ni", "V", "V", "V", "V", "Ni", "Ni", "Ni", "Ni", "Ni", "Ni", "Ni", "Ni", "V", "V", "V", "V", "Ni", "Ni", "Ni", "Ni", "Ni", "Ni", "Ni", "Ni", "V", "V", "V", "V", "Ni", "Ni", "Ni", "Ni"], "cartesian_positions_angstrom": [[-7.845, 2.274, -13.683], [-7.863, 4.858, -13.603], [-5.844, 0.985, -13.529], [-9.977, 3.609, -13.538], [-11.963, 5.005, -13.454], [-5.844, 3.564, -13.474], [-12.043, 2.177, -13.376], [-3.7, 2.238, -13.372], [-1.743, 3.691, -13.419], [-9.832, 0.895, -13.417], [-3.822, 4.902, -13.395], [-1.775, 0.933, -13.447], [-7.603, 0.929, -11.721], [-9.384, 2.438, -11.66], [-11.668, 3.581, -11.532], [-5.545, 5.148, -11.461], [-4.956, 2.451, -11.457], [-9.282, 4.614, -11.353], [-10.996, 0.986, -11.281], [-7.202, 3.265, -11.306], [-0.814, 0.122, -11.328], [-1.6, 2.409, -11.271], [-3.194, 0.409, -11.15], [0.044, 1.936, -9.768], [-1.791, 4.257, -9.807], [-6.454, 1.637, -9.73], [-7.616, 4.753, -9.74], [-10.763, 4.71, -9.677], [-8.973, 1.31, -9.739], [-4.301, 4.238, -9.706], [-3.203, 2.042, -9.702], [0.002, 1.794, -7.899], [-1.539, 4.429, -7.908], [-7.661, 4.451, -7.874], [-10.761, 4.48, -7.847], [-6.169, 1.764, -7.862], [-4.581, 4.418, -7.852], [-3.083, 1.786, -7.856], [-9.216, 1.772, -7.834], [-9.205, 3.537, -7.286], [-1.534, 0.884, -7.284], [-12.3, 3.57, -7.259], [-6.143, 3.541, -7.258], [-4.624, 0.88, -7.259], [-10.736, 0.928, -7.233], [-7.713, 0.901, -7.21], [-3.06, 3.552, -7.189], [-12.302, 3.555, -5.36], [-1.535, 0.885, -5.374], [-9.222, 3.56, -5.366], [-10.774, 0.898, -5.339], [-6.146, 3.548, -5.356], [-7.684, 0.884, -5.322], [-3.066, 3.55, -5.321], [-4.613, 0.885, -5.358], [-10.759, 4.445, -4.732], [-12.304, 1.779, -4.728], [-7.688, 4.439, -4.725], [-9.227, 1.783, -4.727], [-4.616, 4.439, -4.722], [-6.151, 1.773, -4.723], [-1.528, 4.443, -4.722], [-3.072, 1.768, -4.726], [-10.765, 4.44, -2.836], [-12.303, 1.776, -2.836], [-7.69, 4.44, -2.836], [-9.227, 1.776, -2.836], [-4.614, 4.44, -2.836], [-6.152, 1.776, -2.836], [-1.538, 4.44, -2.836], [-3.076, 1.776, -2.836], [-9.227, 5.327, -2.205], [-10.765, 2.664, -2.205], [-6.152, 5.327, -2.205], [-7.69, 2.664, -2.205], [-3.076, 5.327, -2.205], [-4.614, 2.664, -2.205], [0.0, 0.0, -2.205], [-1.538, 2.664, -2.205], [-9.227, 5.327, -0.312], [-10.765, 2.664, -0.312], [-6.152, 5.327, -0.312], [-7.69, 2.664, -0.312], [-3.076, 5.327, -0.312], [-4.614, 2.664, -0.312], [0.0, 0.0, -0.312], [-1.538, 2.664, -0.312], [-10.765, 4.44, 0.312], [-12.303, 1.776, 0.312], [-7.69, 4.44, 0.312], [-9.227, 1.776, 0.312], [-4.614, 4.44, 0.312], [-6.152, 1.776, 0.312], [-1.538, 4.44, 0.312], [-3.076, 1.776, 0.312], [-10.765, 4.44, 2.199], [-12.303, 1.776, 2.199], [-7.69, 4.44, 2.199], [-9.227, 1.776, 2.199], [-4.614, 4.44, 2.199], [-6.152, 1.776, 2.199], [-1.538, 4.44, 2.199], [-3.076, 1.776, 2.199], [-12.303, 3.552, 2.83], [-1.538, 0.888, 2.83], [-9.227, 3.552, 2.83], [-10.765, 0.888, 2.83], [-6.152, 3.552, 2.83], [-7.69, 0.888, 2.83], [-3.076, 3.552, 2.83], [-4.614, 0.888, 2.83], [-12.302, 3.555, 4.726], [-1.54, 0.885, 4.728], [-9.226, 3.551, 4.723], [-10.765, 0.89, 4.719], [-6.15, 3.555, 4.726], [-7.687, 0.89, 4.72], [-3.074, 3.544, 4.732], [-4.609, 0.885, 4.728], [-10.76, 4.445, 5.344], [-12.305, 1.777, 5.342], [-7.692, 4.444, 5.344], [-9.226, 1.773, 5.343], [-4.609, 4.436, 5.355], [-6.147, 1.778, 5.343], [-1.54, 4.436, 5.356], [-3.075, 1.768, 5.367], [-0.001, 1.775, 7.222], [-6.148, 1.778, 7.224], [-9.225, 1.775, 7.23], [-10.756, 4.448, 7.232], [-7.693, 4.449, 7.233], [-4.608, 4.431, 7.247], [-1.539, 4.431, 7.249], [-3.075, 1.759, 7.278], [-10.768, 2.667, 7.841], [-7.685, 2.67, 7.846], [-12.3, 5.331, 7.856], [-6.148, 5.333, 7.852], [-9.225, 0.008, 7.882], [-1.527, 2.654, 7.886], [-4.621, 2.657, 7.888], [-3.074, 5.3, 7.906], [-10.769, 2.673, 9.711], [-7.683, 2.677, 9.721], [-12.285, 0.006, 9.732], [-6.159, 0.01, 9.726], [-4.627, 2.65, 9.792], [-1.522, 2.644, 9.788], [-3.074, 5.29, 9.846], [-9.224, 0.012, 9.827], [-9.229, 1.825, 10.363], [-7.66, 4.432, 10.412], [-10.782, 4.421, 10.421], [-1.472, 4.432, 10.42], [-4.677, 4.436, 10.431], [-12.275, 1.761, 10.445], [-6.173, 1.762, 10.452], [-3.078, 1.772, 10.49], [-1.044, 3.104, 12.435], [-5.04, 3.055, 12.431], [-9.197, 0.318, 12.46], [-5.07, 0.379, 12.51], [-0.987, 0.352, 12.558], [-11.292, 1.742, 12.568], [-7.106, 1.693, 12.602], [-11.149, 4.324, 12.634], [-7.202, 4.342, 12.636], [-3.042, 4.52, 12.628], [-9.176, 2.961, 12.727], [-3.03, 1.721, 12.698], [-0.435, 1.712, 14.559], [-0.433, 4.355, 14.561], [-4.551, 4.36, 14.548], [-6.563, 3.038, 14.599], [-10.68, 0.4, 14.559], [-4.585, 1.718, 14.556], [-6.585, 0.359, 14.621], [-8.611, 1.671, 14.609], [-2.469, 3.085, 14.573], [-10.672, 3.002, 14.618], [-8.632, 4.38, 14.631], [-2.469, 0.351, 14.612], [-8.078, 3.029, 16.634], [-1.924, 4.363, 16.612], [-8.071, 0.369, 16.655], [-1.93, 1.714, 16.583], [-3.969, 3.033, 16.581], [-10.124, 4.37, 16.636], [-3.977, 0.371, 16.587], [-10.121, 1.697, 16.645], [-12.162, 3.03, 16.612], [-6.012, 4.363, 16.624], [-12.162, 0.378, 16.597], [-6.011, 1.696, 16.627], [-5.489, 3.03, 18.653], [-11.617, 4.367, 18.642], [-5.495, 0.363, 18.666], [-11.629, 1.701, 18.651], [-1.367, 3.036, 18.621], [-7.526, 4.365, 18.679], [-1.371, 0.377, 18.607], [-7.524, 1.695, 18.686], [-9.551, 3.032, 18.683], [-3.43, 4.356, 18.605], [-9.561, 0.371, 18.676], [-3.428, 1.706, 18.587], [-2.893, 3.013, 20.612], [-9.023, 4.387, 20.712], [-2.907, 0.378, 20.59], [-9.027, 1.69, 20.721], [-11.057, 3.031, 20.693], [-4.939, 4.348, 20.682], [-11.058, 0.355, 20.71], [-4.938, 1.711, 20.653], [-6.976, 3.035, 20.694], [-0.816, 4.382, 20.624], [-6.946, 0.364, 20.791], [-0.804, 1.693, 20.668]]}}], "notes_on_the_results": {"notes": ["in 1 of its 2 cells the two crystals have mixed, so the interface isn't abrupt: the barrier there is that of the mixed layer found, and not of the contact's own crystal and face, and the interface energy includes the heat of that reaction, as far as this thin cell and short search let it go", "the search could add or remove atoms at the chemical potentials given, as if from a reservoir, and the interface energy includes what that gained; had the two crystals been their only source, with pure elements left over, the same cells would give 1.88 J/m², or less if those elements reacted in turn"]}, "run_times": ["structure search with the learned potential PET-MAD, 6 runs (143 to 249 atoms): 806 to 1,543 s each on 16 vCPUs (AMD EPYC, Intel Xeon).", "r²SCAN relaxation in our DFT code, 2 runs (143 to 219 atoms): 336 to 463 s each on 16 vCPUs (AMD EPYC).", "r²SCAN single point in our DFT code (143 atoms): 981 s on 16 vCPUs (AMD EPYC).", "r²SCAN single point in our DFT code (219 atoms): 596 s on 16 vCPUs (Intel Xeon)."]}